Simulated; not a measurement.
{"material": "Sr3Al2Sn2", "space_group": "Immm (71)", "method": "Plane-wave PAW DFT in our DFT code, on a perfect, fully ordered crystal, which may really be disordered, or stable only at another pressure or temperature. The main method, r²SCAN, relaxed it at 0 K within its space group, and searched its primitive cell for a lower electronic or magnetic state. Its Fermi surface is in r²SCAN, PBEsol, LAK (the meta-GGA of Lebeda, Aschebrock and Kümmel), HSE06 and r²SCAN with spin–orbit coupling, all from that structure and any moments, with no further search. Spin–orbit coupling is left out unless it's named. The interpolated bands were cut into sheets at a row of energies, for a thermal mean at 295 K, and Chambers's formula was summed over the electrons' semiclassical orbits on them, without magnetic breakdown. Except in any section on phonons, the scattering isn't calculated. Every state is assumed to have either the same mean free path λ or the same relaxation time, whose size then cancels from the weak-field Hall coefficient. The Hall tensors for assumed scattering in r²SCAN, PBEsol, LAK, HSE06 and r²SCAN with spin–orbit coupling, at 295 and 0 K, and any bands' parts of them, come instead from further runs, in which our own code summed the weak-field limit of Chambers's formula over the sheets' triangles, with no orbits. Those sheets were cut at the usual accuracy. In r²SCAN and r²SCAN with spin–orbit coupling that sum took a denser row of energies, since its terms change sharply with energy.", "definitions": "The Hall tensor R is that of E = (R B) × J, and is negative for electrons. Its mean is a third of its trace. The Hall density is 1/|eR|, from that mean, and counts the carriers only for a single round pocket. ρλ is the resistivity times an equal path, and its mean is that of the mean conductivity. The Hall mobility is the size of the mean R over the mean resistivity, so in an anisotropic metal it mixes directions. It's left out where the anisotropy is extreme, or puts it above the mobility for every choice of axes. The ballistic conductance is per area of the named plane. x lies along a, y in the plane of a and b, and z at right angles to both.", "tests": "Our tests, as shares of a Hall tensor's largest component (or of 0.5e-10 m³/C, if that is more), for assumed scattering: in the main method, finer meshes and sheets moved about 4,000 metals' tensors at 0 K by a median 0.3%, about one in 100 by over 10%, and the worst by 56%. Our own sum over the triangles stands in for the orbits where the usual sheets failed, where ρλ differs over tenfold between directions, or where the tensors at 0 and 295 K lie very far apart. In PBEsol, VASP with BoltzTraP2 repeated 131 cells of up to 8 atoms within a median 2.5% for equal paths and 5% for equal times, though a tenth were over about 20% off, and the worst 73%. The finer settings moved the mean transverse magnetoresistance at 100 T nm by a median 0.3% of itself and up to 20%, where it's over 0.001%. HSE06's k-mesh is twice as coarse as the others', and neither it nor the phonons' meshes were tested.", "lab_check": "Our Hall coefficients missed their lab check, which was fixed beforehand for equal paths. In 15 nonmagnetic compounds at room temperature, two of them silicides and none an aluminide, the main method's differed from the measured ones by a median 59%, with one sign wrong, and 5 of 14 elements' signs were wrong too. For equal times the compounds' differed by 57%, with no sign wrong. With the phonons' own scattering they differed by 39%, with no sign wrong, in the 14 that gave a value. Most of the measurements are of films or were read off figures, and three doubtful ones were left out. Other studies of three of our worst misses, which we looked for only afterwards, differ from those used by up to tenfold and lie nearer to ours, so these figures may overstate our errors up to twofold.", "series": ["Crystals in Immm with 2 Al, 1+2 Sr and 2 X in the primitive cell: Hall coefficients"], "doubts": ["Some of these results are doubtful; see the notes after them."], "with_the_phonons'_scattering": "Its phonons weren't calculated, so its stability is unchecked too.", "Hall_coefficient_at_295_K_for_assumed_scattering_1e-10_m3_C": {"r²SCAN": {"equal_mean_free_paths": {"field along a": -2.97, "field along b": 0.545, "field along c": 2.95, "mean": 0.175}, "equal_relaxation_times": {"field along a": 3.09, "field along b": 0.752, "field along c": 5.81, "mean": 3.22}}, "PBEsol": {"equal_mean_free_paths": {"field along a": -2.15, "field along b": -4.91, "field along c": 4.31, "mean": -0.915}, "equal_relaxation_times": {"field along a": 1.82, "field along b": -2.16, "field along c": 5.33, "mean": 1.67}}, "LAK": {"equal_mean_free_paths": {"field along a": -4.2, "field along b": -0.813, "field along c": 0.676, "mean": -1.45}, "equal_relaxation_times": {"field along a": 5.49, "field along b": 2.59, "field along c": 6.08, "mean": 4.72}}, "HSE06": {"equal_mean_free_paths": {"field along a": -4.49, "field along b": -0.126, "field along c": 1.05, "mean": -1.19}, "equal_relaxation_times": {"field along a": 1.88, "field along b": 0.825, "field along c": 5.08, "mean": 2.6}}, "r²SCAN with spin–orbit coupling": {"equal_mean_free_paths": {"field along a": -2.94, "field along b": 0.575, "field along c": 2.91, "mean": 0.182}, "equal_relaxation_times": {"field along a": 3.04, "field along b": 0.666, "field along c": 5.78, "mean": 3.16}}}, "its_mean_for_equal_paths": {"sign": "The methods disagree on its sign.", "range_across_methods_1e-10_m3_C": 1.63, "as_percent_of_their_mean_size": 210.0, "equal_times_give_the_opposite_sign_in": ["PBEsol", "LAK", "HSE06"]}, "by_band_in_r²SCAN_for_equal_paths": {"about": "The bands near the Fermi level, upwards in energy, but for those with next to no part. Two that a screw axis sticks together on a face of the zone count as one.", "bands": [{"percent_of_the_conductivity": 44.6, "part_of_the_mean_Hall_coefficient_1e-10_m3_C": 3.11}, {"percent_of_the_conductivity": 55.4, "part_of_the_mean_Hall_coefficient_1e-10_m3_C": -2.93}]}, "magnetoresistance": {"about": "The rise of the resistivity in a field, in % and to no finer than 0.001, for equal paths. It depends only on the field times the path. A mean is over fields and currents along x, y and z. These values have no lab check.", "transverse_mean": {"r²SCAN": {"100 T nm": 0.64, "1000 T nm": 33.0}, "PBEsol": {"100 T nm": 0.74, "1000 T nm": 32.0}, "LAK": {"100 T nm": 0.69, "1000 T nm": 35.0}, "HSE06": {"100 T nm": 0.69, "1000 T nm": 35.0}, "r²SCAN with spin–orbit coupling": {"100 T nm": 0.64, "1000 T nm": 33.0}}, "longitudinal_mean": {"r²SCAN": {"100 T nm": 0.25, "1000 T nm": 9.8}, "PBEsol": {"100 T nm": 0.26, "1000 T nm": 8.5}, "LAK": {"100 T nm": 0.29, "1000 T nm": 11.0}, "HSE06": {"100 T nm": 0.29, "1000 T nm": 11.0}, "r²SCAN with spin–orbit coupling": {"100 T nm": 0.25, "1000 T nm": 9.8}}, "in_r²SCAN_at_100_T_nm": {"field along x": {"current along x": 0.033, "current along y": 0.073, "current along z": 0.94}, "field along y": {"current along x": 0.042, "current along y": 0.049, "current along z": 1.6}, "field along z": {"current along x": 0.33, "current along y": 0.78, "current along z": 0.67}}}, "Fermi_surface": {"r²SCAN": {"rho_lambda_1e-16_ohm_m2": {"along a": 28.8, "along b": 37.8, "along c": 302.0, "mean": 46.5}, "mean_speed_1e5_m_s": 5.03, "ballistic_conductance_1e15_S_m2": {"(001)": 0.0542, "(100)": 0.213, "(010)": 0.178, "(110)": 0.205, "(101)": 0.208, "(011)": 0.174, "(111)": 0.202}}, "PBEsol": {"rho_lambda_1e-16_ohm_m2": {"along a": 26.8, "along b": 38.5, "along c": 236.0, "mean": 44.4}, "mean_speed_1e5_m_s": 4.84, "ballistic_conductance_1e15_S_m2": {"(001)": 0.0639, "(100)": 0.227, "(010)": 0.178, "(110)": 0.215, "(101)": 0.222, "(011)": 0.174, "(111)": 0.212}}, "LAK": {"rho_lambda_1e-16_ohm_m2": {"along a": 30.1, "along b": 36.5, "along c": 304.0, "mean": 47.0}, "mean_speed_1e5_m_s": 4.94, "ballistic_conductance_1e15_S_m2": {"(001)": 0.0528, "(100)": 0.206, "(010)": 0.183, "(110)": 0.201, "(101)": 0.202, "(011)": 0.178, "(111)": 0.199}}, "HSE06": {"rho_lambda_1e-16_ohm_m2": {"along a": 30.0, "along b": 36.0, "along c": 281.0, "mean": 46.4}, "mean_speed_1e5_m_s": 5.59, "ballistic_conductance_1e15_S_m2": {"(001)": 0.0553, "(100)": 0.208, "(010)": 0.184, "(110)": 0.204, "(101)": 0.203, "(011)": 0.18, "(111)": 0.201}}, "r²SCAN with spin–orbit coupling": {"rho_lambda_1e-16_ohm_m2": {"along a": 28.8, "along b": 37.8, "along c": 302.0, "mean": 46.5}, "mean_speed_1e5_m_s": 5.01, "ballistic_conductance_1e15_S_m2": {"(001)": 0.0542, "(100)": 0.213, "(010)": 0.178, "(110)": 0.205, "(101)": 0.208, "(011)": 0.174, "(111)": 0.202}}}, "at_0_K": {"Hall_coefficient_1e-10_m3_C": {"r²SCAN": {"equal_mean_free_paths": {"field along a": -1.98, "field along b": 2.41, "field along c": 6.25, "mean": 2.23}, "equal_relaxation_times": {"field along a": 2.85, "field along b": 0.922, "field along c": 5.83, "mean": 3.2}}, "PBEsol": {"equal_mean_free_paths": {"field along a": -3.12, "field along b": -1.28, "field along c": 4.26, "mean": -0.045}, "equal_relaxation_times": {"field along a": 1.87, "field along b": -1.33, "field along c": 5.35, "mean": 1.96}}, "LAK": {"equal_mean_free_paths": {"field along a": 5.05, "field along b": -4.17, "field along c": 0.881, "mean": 0.585}, "equal_relaxation_times": {"field along a": 5.06, "field along b": 2.63, "field along c": 5.77, "mean": 4.49}}, "HSE06": {"equal_mean_free_paths": {"field along a": 5.21, "field along b": -2.94, "field along c": 1.94, "mean": 1.41}, "equal_relaxation_times": {"field along a": 1.78, "field along b": 0.822, "field along c": 4.92, "mean": 2.5}}, "r²SCAN with spin–orbit coupling": {"equal_mean_free_paths": {"field along a": -1.88, "field along b": 2.4, "field along c": 6.25, "mean": 2.26}, "equal_relaxation_times": {"field along a": 2.8, "field along b": 0.833, "field along c": 5.8, "mean": 3.14}}}, "largest_change_of_a_component_with_finer_meshes_and_sheets_in_r²SCAN": {"equal_mean_free_paths": {"1e-10_m3_C": 0.006, "percent_of_the_largest_component": 0.1}, "equal_relaxation_times": {"1e-10_m3_C": 0.015, "percent_of_the_largest_component": 0.3}}}, "copper_calculated_likewise": {"Hall_coefficient_at_295_K_1e-10_m3_C": {"with_the_phonons'_scattering": {"r²SCAN": -0.399, "PBEsol": -0.389, "RPBE": -0.477}, "equal_mean_free_paths": {"r²SCAN": -0.357, "PBEsol": -0.358, "LAK": -0.35, "HSE06": -0.375}, "equal_relaxation_times": {"r²SCAN": -0.452, "PBEsol": -0.453, "LAK": -0.444, "HSE06": -0.472}}, "transverse_magnetoresistance_at_100_T_nm_percent": {"r²SCAN": 0.027, "PBEsol": 0.027, "LAK": 0.027, "HSE06": 0.028}}, "structure_in_r²SCAN": {"conventional_cell": {"lengths_A": [4.4935, 4.9896, 19.9313], "angles_deg": [90.0, 90.0, 90.0]}, "primitive_vectors_A": [[-2.2467, 2.4948, 9.9657], [2.2467, -2.4948, 9.9657], [2.2467, 2.4948, -9.9657]], "fractional_sites": [["Sr", 0.0, 0.0, 0.0], ["Sr", 0.1824, 0.6824, 0.5], ["Sr", 0.8176, 0.3176, 0.5], ["Al", 0.4367, 0.4367, 0.0], ["Al", 0.5633, 0.5633, 0.0], ["Sn", 0.3592, 0.8592, 0.5], ["Sn", 0.6408, 0.1408, 0.5]]}, "notes_on_the_results": {"doubts": ["For a field along at least one axis, the Hall coefficient's sign depends on the scattering.", "In r²SCAN its bands' parts of the mean Hall coefficient for equal paths nearly cancel, so unequal scattering could change even its sign.", "In r²SCAN its ρλ differs 11-fold between directions, so a polycrystal's Hall coefficient can lie far from this mean.", "In LAK and HSE06 the Hall tensor's terms change sharply with energy, which our row of energies may not resolve, so at 295 K it may be 10% off or more."]}, "run_times": ["relaxation of the crystal in our DFT code, with no result as it ran out of memory: 2,043 s on 32 vCPUs (Intel Xeon).", "r²SCAN relaxation of the crystal, with a search for lower electronic states, in our DFT code (7 atoms): 101 s on one H100.", "r²SCAN Fermi sheets at 295 K, with their orbits in a magnetic field, in our DFT code (7 atoms): 130 s on 16 vCPUs (Intel Xeon).", "r²SCAN Fermi sheets at 0 K, with their orbits in a magnetic field, in our DFT code, 2 runs (7 atoms): 40 to 105 s each on 16 vCPUs (AMD EPYC).", "PBEsol Fermi sheets at 295 K, with their orbits in a magnetic field, in our DFT code (7 atoms): 91 s on 16 vCPUs (Intel Xeon).", "PBEsol Fermi sheets at 0 K, with their orbits in a magnetic field, in our DFT code (7 atoms): 49 s on 16 vCPUs (Intel Xeon).", "LAK Fermi sheets at 295 K, with their orbits in a magnetic field, in our DFT code (7 atoms): 108 s on 16 vCPUs (Intel Xeon).", "LAK Fermi sheets at 0 K, with their orbits in a magnetic field, in our DFT code (7 atoms): 130 s on 16 vCPUs (Intel Xeon).", "HSE06 Fermi sheets at 295 K, with their orbits in a magnetic field, in our DFT code (7 atoms): 133 s on 16 vCPUs (Intel Xeon).", "HSE06 Fermi sheets at 0 K, with their orbits in a magnetic field, in our DFT code (7 atoms): 203 s on 16 vCPUs (Intel Xeon).", "r²SCAN with spin–orbit coupling Fermi sheets at 295 K, with their orbits in a magnetic field, in our DFT code (7 atoms): 219 s on 16 vCPUs (Intel Xeon).", "r²SCAN with spin–orbit coupling Fermi sheets at 0 K, with their orbits in a magnetic field, in our DFT code (7 atoms): 417 s on 16 vCPUs (Intel Xeon).", "r²SCAN Fermi sheets at 295 K, for the sum over their triangles, in our DFT code, 2 runs (7 atoms): 108 to 452 s each on 16 vCPUs (AMD EPYC, Intel Xeon).", "PBEsol Fermi sheets at 295 K, for the sum over their triangles, in our DFT code (7 atoms): 293 s on 16 vCPUs (Intel Xeon).", "LAK Fermi sheets at 295 K, for the sum over their triangles, in our DFT code (7 atoms): 131 s on 16 vCPUs (AMD EPYC).", "HSE06 Fermi sheets at 295 K, for the sum over their triangles, in our DFT code (7 atoms): 234 s on 16 vCPUs (AMD EPYC).", "r²SCAN with spin–orbit coupling Fermi sheets at 295 K, for the sum over their triangles, in our DFT code, 2 runs (7 atoms): 655 to 1,007 s each on 16 vCPUs (AMD EPYC, Intel Xeon).", "r²SCAN Fermi sheets at 0 K, for the sum over their triangles, in our DFT code (7 atoms): 96 s on 16 vCPUs (AMD EPYC)."]}